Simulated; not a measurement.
{"formula": "Ag7Sb9O25", "space_group": "R3m", "property": "Mössbauer parameters", "of": {"nucleus": "121Sb"}, "method": {"name": "r²SCAN", "program": "dft", "known_error": "In our tests its isomer shifts missed 16 measured ones by 0.5 mm/s on average, and its quadrupole couplings missed 83 measured ones of various elements, three of them Sb's, by 10% in the median."}, "notes": ["The parameters are for atoms at rest. Velocities are for the γ ray of 37.13 keV. The coupling is eQVzz, for the ground level's tabulated quadrupole moment Q of −543 mb (Stone, IAEA, INDC(NDS)-0833, 2021). A site's number counts its element's sites in the structure's order.", "The isomer shift is against InSb, from the density at the nucleus by a straight line that is fitted to the measured shifts of 16 sites. In our tests that line put InSb itself at +0.47 mm/s, and not at zero. How well it ranks similar crystals hasn't been tested.", "Spin–orbit coupling is left out, which can move the gradients at and beside Sb. In our tests it moved some heavy elements' by next to nothing, and Bi's in Bi₂Se₃ by over half.", "Where the asymmetry is near 1, the signs and Vzz's axis say little.", "The remaining notes are on the crystal's structure and ground state.", "r²SCAN puts Cu's and Ag's filled d levels too high, so such a compound's gap is typically 0.8 to 1.5 eV too narrow, and can close."], "structure": {"cell": {"a": 7.243, "c": 35.716}, "sites": [["Ag", "3a", 0, 0, 0], ["Ag", "9b", 0.1394, 0.8606, 0.5798], ["Ag", "9b", 0.1946, 0.8054, 0.0843], ["Sb", "3a", 0, 0, 0.2481], ["Sb", "3a", 0, 0, 0.5119], ["Sb", "3a", 0, 0, 0.7493], ["Sb", "9b", 0.1667, 0.8333, 0.332], ["Sb", "9b", 0.1697, 0.8303, 0.8313], ["O", "3a", 0, 0, 0.1539], ["O", "9b", 0.132, 0.868, 0.278], ["O", "9b", 0.1329, 0.8671, 0.6528], ["O", "9b", 0.1364, 0.8636, 0.7779], ["O", "9b", 0.1897, 0.8103, 0.1525], ["O", "9b", 0.2006, 0.7994, 0.0115], ["O", "9b", 0.2013, 0.7987, 0.3862], ["O", "9b", 0.2022, 0.7978, 0.8849], ["O", "9b", 0.2085, 0.7915, 0.5128]], "relaxed_in": "r²SCAN", "starting_structure": "a calculated one from the Alexandria database"}, "values": {"sites": {"Sb1": {"isomer_shift_mm_per_s": 8.82, "quadrupole_coupling_mm_per_s": 0.97, "Vzz_1e21_V_per_m2": -2.21, "asymmetry": 0, "Vzz_axis": "along c"}, "Sb2": {"isomer_shift_mm_per_s": -1.0, "quadrupole_coupling_mm_per_s": 10.25, "Vzz_1e21_V_per_m2": -23.4, "asymmetry": 0, "Vzz_axis": "along c"}, "Sb3": {"isomer_shift_mm_per_s": 8.58, "quadrupole_coupling_mm_per_s": 0.35, "Vzz_1e21_V_per_m2": -0.8, "asymmetry": 0, "Vzz_axis": "along c"}, "Sb4": {"isomer_shift_mm_per_s": 8.8, "quadrupole_coupling_mm_per_s": -0.98, "Vzz_1e21_V_per_m2": 2.24, "asymmetry": 0.54, "Vzz_axis": "towards a neighbouring O"}, "Sb5": {"isomer_shift_mm_per_s": 8.02, "quadrupole_coupling_mm_per_s": 4.2, "Vzz_1e21_V_per_m2": -9.58, "asymmetry": 0.95, "Vzz_axis": "towards a neighbouring O"}}, "mean_isomer_shift_mm_per_s": 7.43}, "ground_state": {"method": "r²SCAN", "program": "dft", "energy_above_hull_meV_per_atom": 46, "magnetic_order": "none"}, "notes_on_the_results": {"notes": ["By Löwdin's projections, Sb2's valence shell holds 1.55 s and 2.03 p electrons, of which the p orbital along the axis of Vzz holds 0.90 electrons, and the two across it 0.57 each on average; Sb4's valence shell holds 0.96 s and 1.78 p electrons, of which the p orbital along the axis of Vzz holds 0.59 electrons, and the two across it 0.59 each on average; Sb5's valence shell holds 1.01 s and 1.77 p electrons, of which the p orbital along the axis of Vzz holds 0.59 electrons, and the two across it 0.59 each on average. These counts move charge from anions to cations, so they compare only between sites with like neighbours, and to about 0.03 electron. In our tests such counts followed large changes of a gradient, but not always those of about 10%. In a few test crystals an s electron was worth about −19 mm/s of shift, and a p electron +1."]}, "run_times": {"this_property": ["r²SCAN single point with electric field gradients (41 atoms, 108 k-points): 47 s on 16 vCPUs (Intel Xeon).", "r²SCAN single point (41 atoms, 108 k-points): 72 s on 16 vCPUs (Intel Xeon).", "Together these used 32 vCPU-minutes."]}}